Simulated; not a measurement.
{"formula": "KAgHfTe2Se", "space_group": "P2_1/m", "property": "point defect", "of": {"defect": "Te vacancy", "site": ["Te", "2e", 0.7803, 0.25, 0.0597]}, "method": {"name": "HSE06 supercell at one k-point, with the atoms held where r²SCAN+rVV10 left them after a search in PBEsol, and corrected for its size", "program": "VASP 6.6.1, with our DFT code for the band gap and the permittivities, our DFT code for the step to the valence-band top, and pydefect 0.10.1 for the correction", "known_error": "Seven anion vacancies' levels were 0.5 eV from measured ones on average. Any check of this hybrid's levels against measurement, here or in the notes, used r²SCAN's step from the supercell's highest filled level to the valence-band top. None was repeated with the hybrid's own step, which is used here. That step is calculated in our DFT code, and is taken to be the same in VASP."}, "notes": ["The remaining notes are on the crystal's structure and ground state.", "r²SCAN+rVV10 puts Cu's and Ag's filled d levels too high, so such a compound's gap is typically 0.6 to 1.1 eV too narrow, and can close."], "caution": "Some of these results are doubtful; see the notes after them.", "values": {"host_band_gap_eV": 0.62, "stable_charges": [0], "further_charges_may_be_stable": true, "transition_levels": []}, "structure": {"cell": {"a": 8.557, "b": 4.096, "c": 10.297, "beta": 109.94}, "sites": [["K", "2e", 0.2404, 0.25, 0.2254], ["Ag", "2e", 0.4261, 0.25, 0.8989], ["Hf", "2e", 0.8219, 0.25, 0.3454], ["Te", "2e", 0.4067, 0.25, 0.6268], ["Te", "2e", 0.7803, 0.25, 0.0597], ["Se", "2e", 0.9594, 0.25, 0.627]], "relaxed_in": "r²SCAN+rVV10", "starting_structure": "a calculated one from the Open Quantum Materials Database"}, "ground_state": {"method": "r²SCAN+rVV10", "program": "our DFT code", "energy_above_hull_meV_per_atom": 0, "magnetic_order": "none"}, "notes_on_the_results": {"notes": ["Charges from +2 to 0 were calculated, in a supercell of 48 atoms whose images lie 10.9 Å apart. There, at one mean-value k-point, away from Γ, VASP relaxed seven defect structures with PBEsol, and then, with r²SCAN+rVV10, the best at each charge that the defect held. A relaxation stops, often at its first step in the second functional, once it is predicted to gain under 4 meV more in the first or 8 meV in the second, and that gain is counted. One that runs out of steps may have up to 50 meV left. The size correction (after Kumagai and Oba) uses a static permittivity of 9 to 25 by axis, from our DFT code's perturbation theory with r²SCAN. That functional gives this crystal a direct gap of only 0.35 eV, so the permittivity is a rough one, from a coarse k-mesh that avoids the points of high symmetry. Of two sites it is on the one that is lowest at a charge of +2, by 0.39 eV in PBEsol. Its other charges were started only there, and on another site its levels may differ.", "VASP then ran HSE06 on three of the defect's structures and on the perfect cell, with the atoms held. Those are the states that were stable in r²SCAN or might become so, and the hybrid hasn't tested any other charge. The valence-band top is the perfect cell's highest level, moved by HSE06's own step from its k-point to the true top, and the gap of 0.6 eV is HSE06's by our DFT code. These values leave out spin–orbit coupling, which narrows the ground state's gap by 0.04 eV. The step from the perfect cell's highest filled level to the valence-band top is 0.55 eV, by two HSE06 runs in our DFT code on r²SCAN+rVV10's structures: the perfect supercell at its one k-point, and the crystal's own cell on a k-mesh. Having only one k-point shifts that level, usually downwards through the exact exchange, and counting the step from it cancels that error.", "The defect is neutral at every Fermi level, with no level found in the gap. No positive state was found to be stable in the gap (though the crossing (+2/0) lies only 0.01 eV inside the valence band). No negative state was found to be stable in the gap.", "Counting from the valence-band top, the study from r²SCAN+rVV10's energies, in the same gap, has no level in the gap.", "At a charge of 0, its 3 nearest Ag (at first 2.83 to 2.92 Å away) move by up to 0.7 Å inwards, and its nearest Hf (at first 2.84 Å away) moves about 0.3 Å outwards.", "No run was made at a negative charge, since the search stops where PBEsol shows no level of the defect's own for more electrons, so such a state isn't ruled out. Not every starting structure settled in the search for a distortion that traps an electron at a charge of +2, so a lower state at a charge of +1 may have been missed."]}, "run_times": {"this_property": ["Our DFT code, r²SCAN single point, 2 runs (12 atoms): 18 s (32 k-points) and 43 s (120 k-points) on 4 vCPUs (Intel Xeon).", "Our DFT code, r²SCAN single point with band energies, 2 runs (12 atoms, 72 k-points): 15 s (bands at 120 k-points) and 21 s (bands at 37 k-points) on 16 vCPUs.", "Our DFT code, r²SCAN single point with band energies (12 atoms, 70 k-points, bands at 4 k-points): 27 s on 4 vCPUs (Intel Xeon).", "Our DFT code, HSE06 single point with band energies, 2 runs (12 atoms, 48 k-points): 6.0 min (bands at 3 k-points) and 6.5 min (bands at 5 k-points) on 16 vCPUs (Intel Xeon).", "Our DFT code, HSE06 single point (12 atoms, 48 k-points): 2.9 min on 16 vCPUs (Intel Xeon).", "Our DFT code, r²SCAN DFPT permittivity and Born charges with their ground state (12 atoms, 30 k-points): 5.8 min on 16 vCPUs (Intel Xeon).", "Our DFT code, r²SCAN DFPT Γ-point phonons with their ground state (12 atoms, 30 k-points): 23 min on 16 vCPUs (Intel Xeon).", "pydefect, finite-size charge corrections, 9 runs: 1 to 2 s each on 4 vCPUs, summing to 16 s.", "Our DFT code, HSE06 single point of the perfect supercell for the step to the valence-band top (48 atoms, 1 k-point): 35 s on 16 vCPUs (Intel Xeon).", "Our DFT code, HSE06 single point with band edges for the step to the valence-band top (12 atoms, 54 k-points): 37 s on 16 vCPUs (Intel Xeon).", "Its runs, timed or not, include those on the perfect crystal, and the semilocal search for the defect's structures."]}}